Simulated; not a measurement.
{"series": "X–H → bare X + H on a nearby anion (X is the site's own atom), at the dangling bond that H156 leaves in a stack of Si₃N₄ on the polar faces of Al₀.₂₅Ga₀.₇₅N, and in stacks of the same bonding, by the channel's share of Al", "what_changes": "the channel's share of Al", "about": "These values are gathered from the members' own records, and the series may have further members that aren't given here. A pair of members is compared in the methods that have both. The methods disagree on it if two put it in opposite orders, each by more than any stated margin, and it's otherwise too close to tell if one is within that margin. Signs are counted likewise. A percentage is null where the mean size is within the margin. Agreement between methods doesn't show that they're right.", "quantities": [{"quantity": "the barrier from the start, in eV", "methods_and_checks": ["Plane-wave PAW DFT, with waves that fade out about a cutoff of 510 eV and end at 561, the one k-point (¼, ¼, ¼) and 0.01 eV of Gaussian smearing. A learned potential proposed each route, and r²SCAN and HSE06 each relaxed its ends and its elastic band, unless a member's note says otherwise. The other hybrids are single points on HSE06's path, and the other functionals on r²SCAN's. Each member has its own lowest route, so the partner atoms can differ, as well as what the series changes. A route has a start and an end. Each is this route's own local minimum, with the reactants or the products side by side, and their lowest form can lie well under it. Against 10 measured activation energies of H₂'s reaction with dangling bonds and of the H's loss, with zero-point terms, HSE06 was 0.35 eV off on average (16% of their size). That missed our marks, but beat predicting no change between like cases. The others' mean misses were: HISS 0.36 eV (17%), r²SCAN 0.39 eV (18%). At the Si and Ge of a channel, its barriers counted from H₂ in the gas were on average 0.33 eV too low (21%), and its energies to free an H atom 0.48 eV too high (18%). Some of the measured barriers count from H₂ dissolved in the oxide, which could move that first error by 0.1 eV (6%) either way. Those are all in Si, SiGe, SiC or SiO₂, and no other material's, passivant's or step's energy was checked."], "members": [{"member": "0%: a dangling bond on N, backed by two Si and one Ga, with GaN", "HSE06": 0.41, "HISS": 0.49, "r²SCAN": 0.37, "RPBE": 0.31}, {"member": "25%: a dangling bond on N, backed by two Si and one Ga, with Al₀.₂₅Ga₀.₇₅N", "HSE06": 0.39, "HISS": 0.47, "r²SCAN": 0.35, "RPBE": 0.3}], "agreement": {"margin": 0.05, "all methods": {"on_each_member's_sign": {"agree": 2, "disagree": 0}, "on_each_pair's_order": {"agree": 0, "disagree": 0, "too_close_to_tell": 1}}, "HISS against HSE06": {"on_each_member's_sign": {"agree": 2, "disagree": 0}, "on_each_pair's_order": {"agree": 0, "disagree": 0, "too_close_to_tell": 1}, "mean_difference": 0.08, "mean_absolute_difference_as_percent_of_the_mean_size": 20.0, "mean_absolute_difference_in_changes_between_members_as_percent_of_their_mean_size": null}, "r²SCAN against HSE06": {"on_each_member's_sign": {"agree": 2, "disagree": 0}, "on_each_pair's_order": {"agree": 0, "disagree": 0, "too_close_to_tell": 1}, "mean_difference": -0.04, "mean_absolute_difference_as_percent_of_the_mean_size": 10.0, "mean_absolute_difference_in_changes_between_members_as_percent_of_their_mean_size": null}, "RPBE against HSE06": {"on_each_member's_sign": {"agree": 2, "disagree": 0}, "on_each_pair's_order": {"agree": 0, "disagree": 0, "too_close_to_tell": 1}, "mean_difference": -0.095, "mean_absolute_difference_as_percent_of_the_mean_size": 23.8, "mean_absolute_difference_in_changes_between_members_as_percent_of_their_mean_size": null}}}, {"quantity": "the reverse barrier, in eV", "methods_and_checks": ["Plane-wave PAW DFT, with waves that fade out about a cutoff of 510 eV and end at 561, the one k-point (¼, ¼, ¼) and 0.01 eV of Gaussian smearing. A learned potential proposed each route, and r²SCAN and HSE06 each relaxed its ends and its elastic band, unless a member's note says otherwise. The other hybrids are single points on HSE06's path, and the other functionals on r²SCAN's. Each member has its own lowest route, so the partner atoms can differ, as well as what the series changes. A route has a start and an end. Each is this route's own local minimum, with the reactants or the products side by side, and their lowest form can lie well under it. Against 10 measured activation energies of H₂'s reaction with dangling bonds and of the H's loss, with zero-point terms, HSE06 was 0.35 eV off on average (16% of their size). That missed our marks, but beat predicting no change between like cases. The others' mean misses were: HISS 0.36 eV (17%), r²SCAN 0.39 eV (18%). At the Si and Ge of a channel, its barriers counted from H₂ in the gas were on average 0.33 eV too low (21%), and its energies to free an H atom 0.48 eV too high (18%). Some of the measured barriers count from H₂ dissolved in the oxide, which could move that first error by 0.1 eV (6%) either way. Those are all in Si, SiGe, SiC or SiO₂, and no other material's, passivant's or step's energy was checked."], "members": [{"member": "0%: a dangling bond on N, backed by two Si and one Ga, with GaN", "HSE06": 0.29, "HISS": 0.38, "r²SCAN": 0.26, "RPBE": 0.19}, {"member": "25%: a dangling bond on N, backed by two Si and one Ga, with Al₀.₂₅Ga₀.₇₅N", "HSE06": 0.27, "HISS": 0.37, "r²SCAN": 0.25, "RPBE": 0.18}], "agreement": {"margin": 0.05, "all methods": {"on_each_member's_sign": {"agree": 2, "disagree": 0}, "on_each_pair's_order": {"agree": 0, "disagree": 0, "too_close_to_tell": 1}}, "HISS against HSE06": {"on_each_member's_sign": {"agree": 2, "disagree": 0}, "on_each_pair's_order": {"agree": 0, "disagree": 0, "too_close_to_tell": 1}, "mean_difference": 0.095, "mean_absolute_difference_as_percent_of_the_mean_size": 33.9, "mean_absolute_difference_in_changes_between_members_as_percent_of_their_mean_size": null}, "r²SCAN against HSE06": {"on_each_member's_sign": {"agree": 2, "disagree": 0}, "on_each_pair's_order": {"agree": 0, "disagree": 0, "too_close_to_tell": 1}, "mean_difference": -0.025, "mean_absolute_difference_as_percent_of_the_mean_size": 8.9, "mean_absolute_difference_in_changes_between_members_as_percent_of_their_mean_size": null}, "RPBE against HSE06": {"on_each_member's_sign": {"agree": 2, "disagree": 0}, "on_each_pair's_order": {"agree": 0, "disagree": 0, "too_close_to_tell": 1}, "mean_difference": -0.095, "mean_absolute_difference_as_percent_of_the_mean_size": 33.9, "mean_absolute_difference_in_changes_between_members_as_percent_of_their_mean_size": null}}}, {"quantity": "the reaction energy, in eV", "methods_and_checks": ["Plane-wave PAW DFT, with waves that fade out about a cutoff of 510 eV and end at 561, the one k-point (¼, ¼, ¼) and 0.01 eV of Gaussian smearing. A learned potential proposed each route, and r²SCAN and HSE06 each relaxed its ends and its elastic band, unless a member's note says otherwise. The other hybrids are single points on HSE06's path, and the other functionals on r²SCAN's. Each member has its own lowest route, so the partner atoms can differ, as well as what the series changes. A route has a start and an end. Each is this route's own local minimum, with the reactants or the products side by side, and their lowest form can lie well under it. Against 10 measured activation energies of H₂'s reaction with dangling bonds and of the H's loss, with zero-point terms, HSE06 was 0.35 eV off on average (16% of their size). That missed our marks, but beat predicting no change between like cases. The others' mean misses were: HISS 0.36 eV (17%), r²SCAN 0.39 eV (18%). At the Si and Ge of a channel, its barriers counted from H₂ in the gas were on average 0.33 eV too low (21%), and its energies to free an H atom 0.48 eV too high (18%). Some of the measured barriers count from H₂ dissolved in the oxide, which could move that first error by 0.1 eV (6%) either way. Those are all in Si, SiGe, SiC or SiO₂, and no other material's, passivant's or step's energy was checked."], "members": [{"member": "0%: a dangling bond on N, backed by two Si and one Ga, with GaN", "HSE06": 0.12, "HISS": 0.12, "r²SCAN": 0.11, "RPBE": 0.13}, {"member": "25%: a dangling bond on N, backed by two Si and one Ga, with Al₀.₂₅Ga₀.₇₅N", "HSE06": 0.11, "HISS": 0.11, "r²SCAN": 0.1, "RPBE": 0.12}], "agreement": {"margin": 0.05, "all methods": {"on_each_member's_sign": {"agree": 2, "disagree": 0}, "on_each_pair's_order": {"agree": 0, "disagree": 0, "too_close_to_tell": 1}}, "HISS against HSE06": {"on_each_member's_sign": {"agree": 2, "disagree": 0}, "on_each_pair's_order": {"agree": 0, "disagree": 0, "too_close_to_tell": 1}, "mean_difference": 0.0, "mean_absolute_difference_as_percent_of_the_mean_size": 0.0, "mean_absolute_difference_in_changes_between_members_as_percent_of_their_mean_size": null}, "r²SCAN against HSE06": {"on_each_member's_sign": {"agree": 2, "disagree": 0}, "on_each_pair's_order": {"agree": 0, "disagree": 0, "too_close_to_tell": 1}, "mean_difference": -0.01, "mean_absolute_difference_as_percent_of_the_mean_size": 8.7, "mean_absolute_difference_in_changes_between_members_as_percent_of_their_mean_size": null}, "RPBE against HSE06": {"on_each_member's_sign": {"agree": 2, "disagree": 0}, "on_each_pair's_order": {"agree": 0, "disagree": 0, "too_close_to_tell": 1}, "mean_difference": 0.01, "mean_absolute_difference_as_percent_of_the_mean_size": 8.7, "mean_absolute_difference_in_changes_between_members_as_percent_of_their_mean_size": null}}}, {"quantity": "the top's height over the separated reactants, with the site neutral, any molecule in the gas and any carrier at the band edge of the material that each member names, in eV", "methods_and_checks": ["Plane-wave PAW DFT, with waves that fade out about a cutoff of 510 eV and end at 561, the one k-point (¼, ¼, ¼) and 0.01 eV of Gaussian smearing. A learned potential proposed each route, and r²SCAN and HSE06 each relaxed its ends and its elastic band, unless a member's note says otherwise. The other hybrids are single points on HSE06's path, and the other functionals on r²SCAN's. Each member has its own lowest route, so the partner atoms can differ, as well as what the series changes. A route has a start and an end. Each is this route's own local minimum, with the reactants or the products side by side, and their lowest form can lie well under it. Against 10 measured activation energies of H₂'s reaction with dangling bonds and of the H's loss, with zero-point terms, HSE06 was 0.35 eV off on average (16% of their size). That missed our marks, but beat predicting no change between like cases. The others' mean misses were: HISS 0.36 eV (17%), r²SCAN 0.39 eV (18%). At the Si and Ge of a channel, its barriers counted from H₂ in the gas were on average 0.33 eV too low (21%), and its energies to free an H atom 0.48 eV too high (18%). Some of the measured barriers count from H₂ dissolved in the oxide, which could move that first error by 0.1 eV (6%) either way. Those are all in Si, SiGe, SiC or SiO₂, and no other material's, passivant's or step's energy was checked."], "members": [{"member": "0%: a dangling bond on N, backed by two Si and one Ga, with GaN", "HSE06": 0.41, "HISS": 0.49, "r²SCAN": 0.37, "RPBE": 0.32}, {"member": "25%: a dangling bond on N, backed by two Si and one Ga, with Al₀.₂₅Ga₀.₇₅N", "HSE06": 0.39, "HISS": 0.47, "r²SCAN": 0.35, "RPBE": 0.3}], "agreement": {"margin": 0.05, "all methods": {"on_each_member's_sign": {"agree": 2, "disagree": 0}, "on_each_pair's_order": {"agree": 0, "disagree": 0, "too_close_to_tell": 1}}, "HISS against HSE06": {"on_each_member's_sign": {"agree": 2, "disagree": 0}, "on_each_pair's_order": {"agree": 0, "disagree": 0, "too_close_to_tell": 1}, "mean_difference": 0.08, "mean_absolute_difference_as_percent_of_the_mean_size": 20.0, "mean_absolute_difference_in_changes_between_members_as_percent_of_their_mean_size": null}, "r²SCAN against HSE06": {"on_each_member's_sign": {"agree": 2, "disagree": 0}, "on_each_pair's_order": {"agree": 0, "disagree": 0, "too_close_to_tell": 1}, "mean_difference": -0.04, "mean_absolute_difference_as_percent_of_the_mean_size": 10.0, "mean_absolute_difference_in_changes_between_members_as_percent_of_their_mean_size": null}, "RPBE against HSE06": {"on_each_member's_sign": {"agree": 2, "disagree": 0}, "on_each_pair's_order": {"agree": 0, "disagree": 0, "too_close_to_tell": 1}, "mean_difference": -0.09, "mean_absolute_difference_as_percent_of_the_mean_size": 22.5, "mean_absolute_difference_in_changes_between_members_as_percent_of_their_mean_size": null}}}]}